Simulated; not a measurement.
{"formula": "Ag2PdF7", "space_group": "C2/c", "property": "band gap and magnetic moments under pressure", "method": {"name": "r²SCAN, from cells of slightly less and more volume with the shape and atoms relaxed, at 0 K", "program": "dft", "known_error": "In our tests of r²SCAN on nine mostly stiff crystals without moments, the gap's dE/d ln V was on average 1.0 eV from the measured one and its dE/dP 7 meV per GPa, though a soft crystal's error per GPa can be many times that, and those tests say nothing of a magnet's slopes."}, "notes": ["The remaining notes are on the crystal's structure and ground state.", "r²SCAN can choose the wrong magnetic order, or give one to a crystal that really has none."], "caution": "Some of these results are doubtful; see the notes after them.", "values": {"gap_slope_with_pressure_meV_per_GPa": -8.8, "gap_slope_with_log_volume_eV": 0.09, "least_direct_gap_slope_with_log_volume_eV": -0.29, "log_moment_slope_with_log_volume": -0.07, "hydrostatic_bulk_modulus_GPa": 10.0}, "structure": {"cell": {"a": 10.653, "b": 7.364, "c": 9.166, "beta": 121.81}, "sites": [["Ag", "8f", 0.1642, 0.1305, 0.2032], ["Pd", "4e", 0, 0.6798, 0.25], ["F", "4e", 0, 0.1836, 0.25], ["F", "8f", 0.0294, 0.3152, 0.9753], ["F", "8f", 0.1562, 0.1454, 0.8159], ["F", "8f", 0.1572, 0.4945, 0.8162]], "relaxed_in": "r²SCAN", "starting_structure": "a calculated one from the Alexandria database"}, "ground_state": {"method": "r²SCAN", "program": "dft", "energy_above_hull_meV_per_atom": 63, "band_gap_eV": 0.52, "magnetic_order": "ferromagnetic", "kind_of_order_is_decided_in_this_method": false}, "notes_on_the_results": {"notes": ["With 2% less and more volume (steps of 0.02 in ln V), and the shape and atoms relaxed, in the same magnetic order, the pressure changes by +0.23 and −0.18 GPa, which is a bulk modulus of 10.0 GPa. Each 1% of volume changes a by 0.05%, b by 0.04% and c by 0.58%, and the angles too.", "The r²SCAN gap changes by −2 meV when squeezed and by +1 meV when stretched, so dE/d ln V is 0.09 eV and dE/dP is −8.8 meV per GPa.", "The least direct gap changes by +6 meV when squeezed and by −6 meV when stretched, so its dE/d ln V is −0.29 eV and its dE/dP is 29.3 meV per GPa.", "The integral of the spin density's size, which is 0.11 μB per atom, changes by +0.13% when squeezed and by −0.14% when stretched, so d ln m/d ln V is −0.07. The net moment doesn't change.", "A small strain leads to a lower energy, so the structure may be unstable, and these results are for it with its symmetry kept.", "A slope of under 1 eV in the volume is within the method's error, so even its sign is unsure.", "The remaining notes are on the crystal's structure and ground state.", "The magnetic order is undecided, since the lowest states are too close to rank with confidence.", "Where a spin is spread over several atoms, as here, the gap in r²SCAN was typically about half of HSE06's in our tests."]}, "run_times": {"this_property": ["r²SCAN relaxation in a fixed cell, 7 runs (20 atoms, 128 k-points, spin-polarised): from 27 s (2 steps) to 64 s (6 steps) on 16 vCPUs (AMD EPYC), summing to 5.5 min.", "r²SCAN single point with band energies, 3 runs (20 atoms, 128 k-points, spin-polarised): from 23 s to 24 s (both of those: bands at 46 k-points) on 16 vCPUs (AMD EPYC), summing to 70 s.", "Together these used 1.8 vCPU-hours."]}}